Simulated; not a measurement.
{"formula": "K8P2Po", "space_group": "Immm", "property": "relaxed structure and formation energy", "method": {"name": "r²SCAN+rVV10", "program": "our DFT code", "known_error": "On compounds with a large volume per atom in our tests, it missed measured formation enthalpies by 0.06 eV per atom and volumes by 1.7% on average."}, "notes": ["A learned potential took the relaxation's first steps, and DFT finished it. No distortion of lower symmetry was looked for, except any that an order of spins or orbitals brings, so the crystal may be unstable against one.", "The values with spin–orbit coupling rest on a further run, with no atom moved. All the others leave it out. In our tests on six compounds, our DFT code and VASP differed by 0.01 eV per atom on average in the coupling's effect on the formation energy.", "The hull is built from a list of measured and predicted phases of these elements, in the same method. Most of those were relaxed by a learned potential and then loosely by DFT, which in a few left the potential's cell as it was.", "Without spin–orbit coupling, which lowers free atoms of Tl, Pb, Bi and Po, the cohesive energy is too high.", "The density takes Po's mass number as 209.", "A label such as K1 counts that element's sites, in the structure's order.", "Our list of phases has no other structure of this formula, so none was compared.", "Nearly all the compounds of Po from which the hull is built are copies of like elements' compounds, so a missing competing phase is likelier than usual.", "Polonium has no stable isotope, so this crystal is radioactive."], "caution": "Some of these results are doubtful; see the notes after them.", "values": {"formation_energy_eV_per_atom": -0.551, "energy_above_hull_meV_per_atom": 9, "cohesive_energy_eV_per_atom": 2.09, "band_gap_eV": 0.82, "gap_is_direct": true, "least_direct_gap_eV": 0.82, "density_g_per_cm3": 2.55, "volume_Å3_per_atom": 34.51, "magnetic_order": "none", "formation_energy_with_spin_orbit_eV_per_atom": -0.531, "band_gap_with_spin_orbit_eV": 0.83, "least_direct_gap_with_spin_orbit_eV": 0.83, "dimensions_of_bonding": 3, "is_polar": false, "nearest_neighbours_Å": {"K–K": 3.28, "K–P": 3.31, "K–Po": 3.59}, "neighbours": {"K1": "7 K (1 at 3.28, 2 at 3.80 and 4 at 3.86 Å), 2 P at 3.45 Å and 2 Po at 3.73 Å", "K2": "8 K (2 at 3.35, 4 at 3.58 and 2 at 3.80 Å), 2 P at 3.68 Å and 2 Po at 3.92 Å [2 more P at 4.19 Å]", "K3": "3 P (2 at 3.31 and 1 at 3.46 Å), 6 K at 3.35 to 3.86 Å and 1 Po at 3.59 Å", "P": "10 K at 3.31 to 3.68 Å", "Po": "12 K (4 at 3.59, 4 at 3.73 and 4 at 3.92 Å) [cuboctahedron]"}, "lowest_mixture_of_other_formulas": [{"formula": "K5PPo", "space_group": "P4/mmm", "share_of_atoms": 0.636, "formation_energy_eV_per_atom": -0.674, "structure_is_by_analogy": true}, {"formula": "K3P", "space_group": "P6_3/mmc", "share_of_atoms": 0.364, "formation_energy_eV_per_atom": -0.36, "structure_is_from": "the Materials Project"}], "energy_above_that_mixture_meV_per_atom": 9}, "structure": {"cell": {"a": 5.444, "b": 8.374, "c": 16.658}, "sites": [["K", "4g", 0, 0.304, 0], ["K", "4i", 0, 0, 0.1691], ["K", "8l", 0, 0.2223, 0.3361], ["P", "4j", 0.5, 0, 0.3177], ["Po", "2b", 0, 0.5, 0.5]], "relaxed_in": "r²SCAN+rVV10", "before_relaxation": {"source": "a guess, made by putting other elements into another crystal's structure, with its cell estimated from like compounds, by learned potentials and a fit to DFT's volumes", "space_group": "Immm", "cell": {"a": 5.449, "b": 8.544, "c": 16.689}, "sites": [["K", "4g", 0, 0.3062, 0], ["K", "4i", 0, 0, 0.1671], ["K", "8l", 0, 0.2191, 0.3358], ["P", "4j", 0.5, 0, 0.3156], ["Po", "2b", 0, 0.5, 0.5]]}}, "notes_on_the_results": {"notes": ["The formation energy is relative to bcc K, black P (measured enthalpies usually start from red P or else from white P, which lies higher) and simple cubic Po.", "The relaxed crystal is itself among the listed phases, one built by analogy with a form of K₈P₂Te.", "No moments survive from a start with parallel spins.", "The band gap is direct, at Γ. The valence bands are as high at a point near k = (0.36, 0, 1), to within 0.01 eV. Here k is in the reciprocal axes of the conventional cell.", "Spin–orbit coupling changes the gap by at most a third, and on average narrows the direct gaps by under a third of the least one, so the bands are taken not to be inverted by it.", "Spin–orbit coupling narrows the gap in r²SCAN+rVV10 little, if at all. In our tests on such compounds of Pb, Bi or Po, that gap was typically 20 to 30% narrower than HSE06's, which may itself be too wide."]}, "run_times": {"relaxation_and_ground_state": ["The learned potential PET-MAD, first guess at the structure, which DFT may not use (11 atoms): 11 s on 4 vCPUs (Intel Xeon).", "Our DFT code, r²SCAN+rVV10 single point, 3 runs (11 atoms): from 37 s (45 k-points) to 73 s (24 k-points, spin-polarised) on 4 vCPUs (Intel Xeon), summing to 2.7 min.", "Our DFT code, r²SCAN+rVV10 relaxation (11 atoms, 48 k-points, 13 steps): 2.5 min on 16 vCPUs (Intel Xeon).", "Our DFT code, r²SCAN+rVV10 single point with band energies, 2 runs (11 atoms, 60 k-points): 16 s (bands at 23 k-points) and 21 s (bands at 79 k-points) on 16 vCPUs (Intel Xeon).", "Our DFT code, r²SCAN+rVV10 single point with band energies (11 atoms, 60 k-points, bands at 10 k-points): 40 s on 4 vCPUs (Intel Xeon).", "Our DFT code, r²SCAN+rVV10+SOC single point with band energies, 2 runs (11 atoms, 45 k-points): 53 s (bands at 11 k-points) and 6.9 min (with a search for the band edges over many further k-points) on 16 vCPUs (Intel Xeon).", "Together these used 3.1 vCPU-hours."]}}